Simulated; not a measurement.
{"formula": "CaIn2SnO6", "space_group": "R3", "property": "piezoelectric response", "method": {"name": "r²SCAN, from the Berry phases and stresses of strained cells, the Born charges and the vibrations at Γ, at 0 K", "program": "dft", "known_error": "In our tests of r²SCAN on three crystals like wurtzite, d₃₃ was 2 to 20% from the measured one, and a soft crystal's coefficients, or those whose electrons' and atoms' parts largely cancel, can be much further off."}, "notes": ["The coefficients are the independent ones of one domain, in Voigt's notation, with x along a and y in the plane of a and b. e is for a held strain, and d for a free crystal. Both change sign in the inverted crystal.", "The values leave out spin–orbit coupling.", "The remaining notes are on the crystal's structure and ground state.", "The gap of an oxide of Zn, Cd, In or tetravalent Sn in r²SCAN is often half the real one."], "caution": "Some of these results are doubtful; see the notes after them.", "values": {"largest_longitudinal_e_C_per_m2": 0.29, "largest_longitudinal_d_pC_per_N": 2.6, "largest_shear_d_pC_per_N": 5.0, "size_of_hydrostatic_d_pC_per_N": 0.2, "largest_longitudinal_g_mV_m_per_N": 26.7, "largest_thickness_coupling_k2_percent": 0.3, "largest_shear_thickness_coupling_k2_percent": 1.2, "largest_clamped_film_e31f_C_per_m2": 0.44, "largest_harvesting_figure_GPa": 2.0, "e_C_per_m2": {"e11": -0.26, "e14": 0.06, "e15": 0.09, "e22": 0.05, "e31": 0.04, "e33": 0.01}, "d_pC_per_N": {"d11": -2.2, "d14": 1.2, "d15": 2.1, "d22": 0.4, "d31": 0.1, "d33": 0.0}, "elastic_constants_GPa": {"C11": 269, "C12": 139, "C13": 103, "C33": 215, "C44": 65.1, "C14": 6.6, "C15": 8.9}}, "structure": {"cell": {"a": 5.53, "c": 14.744}, "sites": [["Ca", "3a", 0, 0, 0], ["In", "3a", 0, 0, 0.2156], ["In", "3a", 0, 0, 0.7206], ["Sn", "3a", 0, 0, 0.5128], ["O", "9b", 0.0118, 0.3579, 0.7827], ["O", "9b", 0.0635, 0.6897, 0.2755]], "relaxed_in": "r²SCAN", "starting_structure": "a calculated one from the Alexandria database"}, "ground_state": {"method": "r²SCAN", "program": "dft", "energy_above_hull_meV_per_atom": 35, "magnetic_order": "none"}, "notes_on_the_results": {"notes": ["The longitudinal e is largest in size along (x, y, z) = (0.43, 0.87, 0.25), at +0.29 C/m². Of that, +0.07 comes from the electrons with the atoms held, and +0.22 from the atoms' shifts, to which the vibration at 445 cm⁻¹ (90% O, by kinetic energy) gives +0.30.", "A plate's most nearly longitudinal thickness vibration has a coupling k² of up to 0.3%, with the plate's normal along (x, y, z) = (0.41, 0.86, 0.29). Along it, the static permittivity with the cell held is 10.7, and the stiffness against stretching is 253 GPa. A shear thickness vibration's k² is up to 1.2%, with the normal along (x, y, z) = (0.83, 0.54, 0.09). Its motion is along (x, y, z) = (−0.43, 0.55, 0.71), with an e of 0.25 C/m² in size and a stiffness at zero field of 54.6 GPa. The static permittivity along that normal is 10.6.", "In a film that its substrate holds in the plane, the transverse coefficient e₃₁,f, which is the charge on its faces for a stretch in the plane, is up to 0.44 C/m² in size, with the film's normal along (x, y, z) = (0.42, 0.90, 0.06). With that normal, e₃₁,f is −0.44 C/m² for a stretch along (x, y, z) = (0.88, −0.43, 0.20), against −0.11 for one across that. Of the −0.44, −0.12 comes from the electrons with the atoms held, and −0.32 from the atoms' shifts, to which the vibration at 445 cm⁻¹ (90% O, by kinetic energy) gives −0.37. The harvesting figure e₃₁,f²/ε is up to 2.0 GPa, with the normal along (x, y, z) = (0.42, 0.90, 0.05), where the film's relative permittivity is 10.6.", "In size, the largest longitudinal d is 2.6 pC/N, along (x, y, z) = (0.43, 0.86, 0.27). The largest voltage coefficient g of a plate with electrodes on its faces, which is d over the free crystal's permittivity, both along its normal, is 26.7 mV m/N, along (x, y, z) = (0.43, 0.87, 0.25). The largest shear coefficient of any cut is 5.0 pC/N in size, with the field along (x, y, z) = (0.84, 0.54, 0.09), and the shear in a plane that contains the field. The hydrostatic coefficient, which is the polarisation that an equal pressure on all sides gives, is 0.2 pC/N in size. For a field along the polar axis, in whichever sense gives the larger result, the least of the three principal strain coefficients is 0.0 pC/N. That is no further from zero than its error of 0.8 pC/N, so its sign isn't settled."]}, "run_times": {"this_property": ["r²SCAN DFPT Γ-point phonons, permittivity and Born charges with their ground state (10 atoms, 5×5×5 k-mesh, further k-points of its own for the field's response): 52 s on 16 vCPUs (AMD EPYC).", "r²SCAN single point with Berry-phase polarisation, 5 runs (10 atoms, 5×5×5 k-mesh): 16 to 28 s each on 4 vCPUs (Intel Xeon), summing to 2.1 min.", "Together these used 22 vCPU-minutes."]}}